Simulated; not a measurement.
{"formula": "Rb3CoO4", "space_group": "Imm2", "property": "spin–orbit splittings at the band edges", "method": {"name": "r²SCAN with spin–orbit coupling", "program": "dft", "known_error": "In our tests on 11 semiconductors with no atom heavier than tellurium, r²SCAN's split-off energies were typically 5% under the measured ones (in Carrier and Wei, arXiv:cond-mat/0403409), while its gaps are usually too narrow, and its spin splittings have had only one test against measurement (Sakano et al., arXiv:1205.3005)."}, "notes": ["The bands, and so the gap, were made self-consistent with spin–orbit coupling, with no atom moved.", "Coordinates of k are in the reciprocal axes of the conventional cell.", "The remaining notes are on the crystal's structure and ground state.", "In a compound of low-spin Fe, Co or Ni without moments, the gap in r²SCAN+U can be too wide as well as too narrow."], "caution": "The crystal's structure or ground state is in some doubt; see the notes after the results.", "structure": {"cell": {"a": 6.016, "b": 8.407, "c": 6.353}, "sites": [["Rb", "2a", 0, 0, 0], ["Rb", "4d", 0, 0.2393, 0.4743], ["Co", "2b", 0, 0.5, 0.0298], ["O", "4c", 0.2751, 0, 0.6875], ["O", "4d", 0, 0.3328, 0.8834]], "relaxed_in": "r²SCAN+U (U = 2.3 eV on Co)", "starting_structure": "a calculated one from the Alexandria database"}, "values": {"r²SCAN_gap_without_the_coupling_eV": 1.21, "r²SCAN_gap_with_the_coupling_eV": 1.21, "valence_top_at": "zone-boundary point k = (0, 1, 0)", "conduction_bottom_at": "zone-boundary point k = (0, 1, 0)", "valence_spin_splitting_meV": 0, "valence_spin_splitting_coefficient_α_eV_Å": "under 0.05", "conduction_spin_splitting_meV": 1, "conduction_spin_splitting_coefficient_α_eV_Å": "under 0.05"}, "ground_state": {"method": "r²SCAN+U", "program": "dft", "energy_above_hull_meV_per_atom": 101, "magnetic_order": "none"}, "notes_on_the_results": {"notes": ["Without the coupling, neither edge is a threefold level that lies clear of the other bands, so no split-off energy is given.", "Spins at the valence edge: the band's two branches lie within 1 meV of each other. Near the zone-boundary point k = (0, 1, 0) they have no splitting that is linear in k, or one with a coefficient under 0.05 eV Å. The fit gives about 0.028, which is too small to be resolved here.", "Spins at the conduction edge: the band's two branches lie 1.3 meV apart. The edge lies 0.034 Å⁻¹ from the zone-boundary point k = (0, 1, 0), where time reversal makes them meet, and under 1 meV lower than the band there. Near that point they have no splitting that is linear in k, or one with a coefficient under 0.05 eV Å. The fit gives about 0.020, which is too small to be resolved here.", "The remaining notes are on the crystal's structure and ground state.", "The crystal's relaxation began in space group C2 with 8 atoms in the primitive cell, and ended within 0.03 Å of the higher symmetry of space group Imm2.", "Another structure of this formula, one built by analogy with a form of K₃CoO₄, in space group Pnma, lies 63 meV per atom below the crystal."]}, "run_times": {"this_property": ["r²SCAN single point, 2 runs (8 atoms): 9 s (60 k-points) and 21 s (6×6×6 k-mesh) on 4 vCPUs (Intel Xeon).", "r²SCAN single point with band energies, 3 runs (8 atoms, 60 k-points): from 11 s (bands at 25 k-points) to 28 s (bands at 134 k-points) on 4 vCPUs (Intel Xeon), summing to 50 s.", "r²SCAN+SOC single point with band energies (8 atoms, 60 k-points, with a search for the band edges over many further k-points): 17 s on 16 vCPUs (AMD EPYC).", "Together these used 9.9 vCPU-minutes."]}}